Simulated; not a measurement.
{"formula": "TiW(PO4)3", "space_group": "R3c", "property": "phonon spectrum", "method": {"name": "harmonic phonons by finite displacements in r²SCAN+U", "program": "Our DFT code for the forces and phonopy 4.13 for the dynamical matrices, with our own scripts for the force constants, their interpolation and the sums", "known_error": "In our tests of r²SCAN, 11 of 136 crystals with a measured structure had an imaginary mode, and in 7 crystals whose lowest mode was at 20i to 73i cm⁻¹, VASP's lay within 9 cm⁻¹ of it. Those tests had phonopy's usual interpolation, and not this one, which hasn't been tested against measurement. It's least sure for the softest sound waves, which it can make too stiff or too soft, above all in layers, chains or molecules."}, "notes": ["The force constants are from frozen waves at 4 distinct wavevectors, on a superlattice that is at least 17 Å across.", "The LO–TO splitting is from Born charges and ε∞ found by perturbation theory in our DFT code with PBEsol+U, on the crystal as relaxed in PBEsol+U, with a U of 6.2 eV on W, so the longitudinal modes and the highest frequency are less sure than the rest.", "The zone's boundary is listed only where a wave doubles the cell.", "A negative frequency is an imaginary one.", "Wavevectors q are in the reciprocal axes of the conventional cell.", "The values leave out spin–orbit coupling.", "The remaining notes are on the crystal's structure and ground state.", "The gap in r²SCAN+U may be too narrow, but a U on Mo or W can also open a gap in a crystal that is really a metal.", "The magnetic orders were compared without spin–orbit coupling, which is strong on W, and can change which is lowest.", "r²SCAN+U can choose the wrong magnetic order, or give one to a crystal that really has none.", "A U can give moments to a compound with one d electron that really has none, as it does the metal SrVO₃, and VO₂, whose ions really pair."], "caution": "Some of these results are doubtful; see the notes after them.", "structure": {"cell": {"a": 8.646, "c": 21.452}, "sites": [["Ti", "6a", 0, 0, 0.0001], ["W", "6a", 0, 0, 0.2197], ["P", "18b", 0.0035, 0.2866, 0.1098], ["O", "18b", 0.0223, 0.1931, 0.0533], ["O", "18b", 0.0278, 0.1967, 0.7716], ["O", "18b", 0.1568, 0.4665, 0.8363], ["O", "18b", 0.1662, 0.4708, 0.1163]], "relaxed_in": "r²SCAN+U (U = 1.4 eV on Ti and 3 eV on W)", "starting_structure": "a calculated one from the Materials Project"}, "values": {"has_imaginary_modes": true, "most_imaginary_frequency_cm-1": -242, "most_imaginary_at": "Γ", "highest_frequency_cm-1": 1279, "optical_frequencies_at_gamma_cm-1": [-242, -242, 39, 39, 52, 97, 97, 124, 137, 138, 138, 152, 152, 153, 153, 161, 169, 170, 170, 170, 185, 207, 219, 219, 230, 230, 239, 247, 247, 260, 268, 268, 282, 282, 282, 309, 310, 310, 321, 321, 324, 326, 356, 356, 367, 367, 379, 401, 401, 412, 420, 420, 439, 442, 442, 442, 455, 522, 522, 558, 559, 561, 561, 579, 579, 587, 595, 595, 595, 609, 609, 625, 657, 657, 668, 817, 817, 934, 944, 944, 945, 945, 1001, 1001, 1007, 1058, 1058, 1063, 1063, 1068, 1091, 1091, 1095, 1098, 1098, 1123, 1206, 1231, 1279], "frequencies_at_zone_boundary_cm-1": {"q = (0, 1/2, 1)": [-235, -72, -41, 61, 67, 72, 77, 82, 89, 94, 104, 104, 108, 117, 124, 124, 137, 141, 159, 167, 168, 193, 196, 200, 216, 229, 230, 233, 243, 251, 254, 255, 263, 269, 271, 271, 278, 295, 303, 308, 318, 326, 328, 328, 338, 350, 364, 372, 380, 392, 393, 402, 414, 414, 428, 432, 437, 438, 440, 449, 537, 546, 556, 559, 560, 574, 578, 580, 580, 581, 587, 590, 622, 629, 642, 647, 650, 658, 818, 894, 913, 937, 939, 944, 954, 998, 1003, 1023, 1059, 1062, 1065, 1068, 1092, 1096, 1098, 1099, 1102, 1106, 1201, 1209, 1258, 1268], "q = (1/2, 0, 1/2)": [-134, -134, -62, -62, 39, 39, 70, 70, 94, 94, 101, 101, 119, 119, 142, 142, 163, 163, 178, 178, 191, 191, 192, 192, 212, 212, 223, 223, 238, 238, 251, 251, 258, 258, 266, 266, 273, 273, 284, 284, 316, 316, 323, 323, 345, 345, 361, 361, 396, 396, 407, 407, 421, 421, 432, 432, 436, 436, 445, 445, 540, 540, 560, 560, 568, 568, 576, 576, 584, 584, 590, 590, 630, 630, 638, 638, 657, 657, 863, 863, 873, 873, 980, 980, 986, 986, 1008, 1008, 1059, 1059, 1063, 1063, 1093, 1093, 1096, 1096, 1108, 1108, 1210, 1210, 1262, 1262], "q = (0, 0, 3/2)": [-103, -103, -103, -103, 57, 57, 88, 88, 88, 88, 111, 111, 111, 111, 123, 123, 159, 159, 186, 186, 186, 186, 194, 194, 214, 214, 214, 214, 218, 218, 260, 260, 260, 260, 276, 276, 293, 293, 293, 293, 313, 313, 327, 327, 327, 327, 380, 380, 380, 380, 401, 401, 426, 426, 426, 426, 436, 436, 448, 448, 554, 554, 554, 554, 563, 563, 579, 579, 579, 579, 590, 590, 636, 636, 636, 636, 655, 655, 866, 866, 866, 866, 988, 988, 988, 988, 998, 998, 1059, 1059, 1059, 1059, 1095, 1095, 1095, 1095, 1107, 1107, 1201, 1201, 1267, 1267]}, "dispersion_cm-1": {"(ζ, 0, 0)": {"ζ = 0": [-242, -242, 0, 0, 0, 39, 39, 52, 97, 103, 124, 137, 138, 142, 152, 152, 153, "…", 1123, 1206, 1222, 1231, 1279], "ζ = 3/4*": [-184, -96, -87, 42, 57, 61, 72, 76, 87, 92, 102, 116, 121, 126, 131, "…", 1111, 1198, 1207, 1261, 1269], "ζ = 3/2": [-235, -72, -41, 61, 67, 72, 77, 82, 89, 94, 104, 104, 108, 117, 124, "…", 1106, 1201, 1209, 1258, 1268]}, "(ζ, ζ, 0)": {"ζ = 0": [-242, -242, 0, 0, 0, 39, 39, 52, 97, 103, 124, 137, 138, 142, 152, 152, 153, "…", 1123, 1206, 1222, 1231, 1279], "ζ = 1/3*": [-165, -136, -29, 41, 47, 51, 66, 71, 80, 84, 94, 105, 112, 123, 130, "…", 1106, 1205, 1210, 1261, 1263], "ζ = 1/2": [-235, -72, -41, 61, 67, 72, 77, 82, 89, 94, 104, 104, 108, 117, 124, "…", 1106, 1201, 1209, 1258, 1268]}, "(0, 0, ζ)": {"ζ = 0": [-242, -242, 0, 0, 0, 39, 39, 52, 97, 97, 124, 137, 138, 138, 152, 152, 153, 153, 161, 169, 170, 170, 170, 185, "…", 1123, 1179, 1206, 1258, 1279], "ζ = 3/4*": [-201, -201, 19, 19, 42, 58, 58, 58, 94, 94, 122, 122, 125, 125, 135, 135, 152, 169, 169, 172, 177, 182, 182, 200, "…", 1118, 1187, 1207, 1260, 1276], "ζ = 3/2": [-103, -103, -103, -103, 57, 57, 88, 88, 88, 88, 111, 111, 111, 111, 123, 123, 159, 159, 186, 186, 186, 186, 194, 194, 214, 214, 214, 214, 218, 218, 260, 260, 260, 260, 276, 276, 293, 293, 293, 293, 313, 313, 327, 327, 327, 327, "…", 1059, 1059, 1059, 1059, 1095, 1095, 1095, 1095, 1107, 1107, 1201, 1201, 1267, 1267]}}, "density_of_states": {"bin_width_cm-1": 100, "percent_of_modes": [7, 13, 15, 11, 9, 12, 6, 0, 3, 5, 10, 2, 4], "percent_imaginary": 2.8}, "mean_frequency_cm-1": null, "zero_point_energy_meV_per_atom": null, "vibrational_entropy_J_per_K_mol_atoms": null, "isochoric_heat_capacity_J_per_K_mol_atoms": null}, "ground_state": {"method": "r²SCAN+U", "program": "our DFT code", "energy_above_hull_meV_per_atom": 7, "magnetic_order": "antiferromagnetic"}, "notes_on_the_results": {"notes": ["For the interpolation, each force constant, apart from the dipoles' part, which is summed by Ewald's method, is shared among its pair's periodic images, with weights that fall as the seventh power of their distance, and the shares are then adjusted to meet Born and Huang's conditions of rotational invariance and zero stress. That leaves the modes at the superlattice's own wavevectors as they were calculated.", "There are imaginary modes at 4 of the 4 wavevectors that were calculated. The lowest calculated mode is 242i cm⁻¹ at Γ. It has 98% of its kinetic energy on O. O moves furthest. So the crystal would distort at 0 K, unless zero-point motion prevents it. Heat can make such a structure stable, which harmonic phonons can't show.", "The optical frequencies at Γ are without the shift of the longitudinal modes, which takes none above the highest.", "The sums over the modes don't count as values, since they need every mode to be real. With every imaginary mode, which is 2.8% of all, taken as a real one of the same size, the sums over the zone give a mean frequency of 497 cm⁻¹, a zero-point energy of 92.4 meV per atom, and at 298 K an entropy of 16.8 and a heat capacity of 16.1 J/(K·mol of atoms). The lowest gap in the spectrum runs from 463 to 522 cm⁻¹.", "The forces are those of its calculated antiferromagnetic order at 0 K.", "The dispersion's lines are in the reciprocal axes of the conventional cell, and run from Γ up to the wave that doubles the primitive cell. A point with * is interpolated, which is least sure for the lowest branches, and can make a real mode imaginary, or an imaginary one real. At ζ = 0 the longitudinal modes have their shift for that direction. Only the lowest and the highest modes are listed, and … stands for the rest."]}, "run_times": {"this_property": ["Our DFT code, r²SCAN+U single point, 154 runs (spin-polarised): from 36 s (34 atoms, 4×4×4 k-mesh) to 3.2 min (68 atoms, 32 k-points) on 16 vCPUs, summing to 5.2 h.", "Our DFT code, PBEsol+U single point, 2 runs (34 atoms, 3×3×3 k-mesh, spin-polarised): 28 to 34 s each on 4 vCPUs (AMD EPYC).", "Our DFT code, PBEsol+U single point (34 atoms, 108 k-points, spin-polarised): 25 s on 16 vCPUs (AMD EPYC).", "Our DFT code, PBEsol+U search for the lowest filling of the orbitals (34 atoms, 9 k-points, spin-polarised, light settings): 2.0 min on 4 vCPUs (AMD EPYC).", "Our DFT code, PBEsol+U relaxation (34 atoms, 3×3×3 k-mesh, spin-polarised, 7 steps): 28 s on 16 vCPUs (AMD EPYC).", "Our DFT code, PBEsol+U single point with band energies, 2 runs (34 atoms, 108 k-points, spin-polarised): 45 s (bands at 19 k-points) and 58 s (bands at 44 k-points) on 16 vCPUs (AMD EPYC).", "Our DFT code, PBEsol+U DFPT permittivity and Born charges with their ground state (34 atoms, 50 k-points, further k-points of its own for the field's response, spin-polarised): 4.2 min on 16 vCPUs (AMD EPYC).", "phonopy, phonon spectrum and thermal properties from given force constants (34 atoms): 8 s on 4 vCPUs (AMD EPYC).", "phonopy, phonon spectrum and thermal properties from given force constants (34 atoms): 2.0 min on 1 vCPU (Intel Xeon).", "phonopy, phonon density of states from given force constants (34 atoms): 36 s on 1 vCPU (Intel Xeon).", "phonopy, phonon dispersion from given force constants (34 atoms): 2 s on 1 vCPU (Intel Xeon).", "Together these used 86 vCPU-hours."]}}